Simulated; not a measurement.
{"formula": "C14H12CoF2O6", "space_group": "P2_1/c", "property": "refractive index and optical absorption", "method": {"name": "r²SCAN+rVV10 by independent particles, moved to HSE06's gap, without excitons, local fields, phonons or spin–orbit coupling", "program": "dft", "known_error": "We have no test on magnets, and in our tests on 54 other crystals with direct gaps over 1.2 eV, it missed the refractive index measured below the gap by 3% on average."}, "notes": ["The onsets share the error of HSE06's gap. In our tests on 44 magnetic insulators of 3d metals, HSE06 missed the measured gap, mostly an edge of absorption, by 0.7 eV on average, and was usually too wide.", "Coordinates of k are in the reciprocal axes of the conventional cell.", "The remaining notes are on the crystal's structure and ground state.", "Without a U, the gap in r²SCAN+rVV10 of a compound with moments on an open d shell can be several times too narrow.", "r²SCAN+rVV10 can choose the wrong magnetic order, or give one to a crystal that really has none."], "caution": "Some of these results are doubtful; see the notes after them.", "structure": {"cell": {"a": 14.694, "b": 6.581, "c": 7.099, "beta": 100.21}, "sites": [["Co", "2a", 0, 0, 0], ["H", "4e", 0.0307, 0.1444, 0.401], ["H", "4e", 0.0737, 0.1312, 0.6192], ["H", "4e", 0.2071, 0.1212, 0.9128], ["H", "4e", 0.252, 0.0198, 0.392], ["H", "4e", 0.3717, 0.1694, 0.0774], ["H", "4e", 0.4158, 0.5285, 0.0645], ["C", "4e", 0.1251, 0.7327, 0.2856], ["C", "4e", 0.2208, 0.7022, 0.3894], ["C", "4e", 0.2536, 0.5072, 0.442], ["C", "4e", 0.2789, 0.63, 0.933], ["C", "4e", 0.3441, 0.4793, 0.5339], ["C", "4e", 0.3692, 0.6553, 0.0272], ["C", "4e", 0.3996, 0.6495, 0.5742], ["O", "4e", 0.0662, 0.2216, 0.5081], ["O", "4e", 0.0681, 0.5828, 0.2737], ["O", "4e", 0.1037, 0.5972, 0.7116], ["F", "4e", 0.4874, 0.6241, 0.6666]], "relaxed_in": "r²SCAN+rVV10", "starting_structure": "a measured one from the Crystallography Open Database"}, "values": {"refractive_index_at_long_wavelengths": 1.66, "electronic_permittivity": 2.75, "refractive_index_at_589_nm": 1.68, "refractive_index_at_589_nm_by_polarisation": {"at 20° from c": 1.47, "along b": 1.74, "at 30° from a": 1.81}, "birefringence_at_long_wavelengths": 0.317, "birefringence_at_589_nm": 0.342, "abbe_number": 38, "onset_of_direct_absorption_at_1_per_μm_eV": 4.88, "onset_above_band_gap_eV": 0.63, "onset_of_direct_absorption_at_10_per_μm_eV": 5.96, "direct_absorption_at_589_nm_per_μm": 0, "efficiency_of_an_ideal_solar_cell_0.5_μm_thick_by_direct_absorption_percent": 0.0}, "ground_state": {"method": "r²SCAN+rVV10", "program": "dft", "energy_above_hull_meV_per_atom": 206, "magnetic_order": "ferromagnetic", "kind_of_order_is_decided_in_this_method": false}, "notes_on_the_results": {"notes": ["Every transition is moved up by 2.52 eV, which makes the least direct gap 4.25 eV, as in HSE06. That is also its band gap.", "The transition across r²SCAN+rVV10's least direct gap, at the zone-boundary point k = (0.5, 0, 0), is forbidden or nearly so: its Kane energy 2|p|²/m is under 0.01 eV. The first transition at that point whose mean Kane energy is 1 eV or more lies 2.37 eV higher.", "Direct absorption that is under 1 per μm, but can still matter in a thick piece, begins at the least direct gap of 4.25 eV.", "Some polarisation reaches 1 per μm at 4.87 eV, and at 5.27 eV all of them do, a spread of 0.41 eV. The first polarisation lies along b and the last at 25° from c, 90° apart.", "Up to 11 eV, the mean ε₂, smoothed by 0.1 eV, has peaks of 0.45 at 5.0 eV, 3.9 at 6.9 eV, 4.2 at 7.7 eV and 1.1 at 9.6 eV.", "The shift exceeds the gap that it corrects, so the strength of the absorption near the edge is uncertain. Where that absorption is strong, the index is uncertain too, even at long wavelengths. In a magnet one shift for all transitions is crude, and those within an ion's own shell, which colour many such crystals, are missing. Local fields would lower the index and the absorption most for light polarised perpendicular to its layers. In our tests on four layered semiconductors, that index less the one within the layers was 0.2 to 0.6 too high, so a large birefringence may be half the real one, and a small one many times too small or of the wrong sign.", "The remaining notes are on the crystal's structure and ground state.", "The magnetic order is undecided, since the lowest states are too close to rank with confidence."]}, "run_times": {"this_property": ["HSE06 single point with band energies (70 atoms, 12 k-points, bands at 6 k-points, spin-polarised): 90 s on 32 vCPUs (AMD EPYC).", "r²SCAN+rVV10 single point with independent-particle optics (70 atoms, 60 k-points, 30-point k-mesh for the optics, 314 bands, k·p interpolation between the k-points, spin-polarised): 2.1 min on 16 vCPUs (AMD EPYC).", "r²SCAN+rVV10 single point with independent-particle optics (70 atoms, 60 k-points, 1 k-point for the optics, 100 empty bands, spin-polarised): 2.4 min on 16 vCPUs (AMD EPYC).", "Together these used 2.0 vCPU-hours."]}}